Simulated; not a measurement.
{"property": "capture of carriers at a defect's level", "host": "diamond", "formula": "C", "space_group": "Fd-3m", "defect": "Ge on a site of C next to an interstitial C", "symbol": "Ge_C–C_i", "level": "(-1/-2)", "method": "Every value is calculated by DFT, and not measured, in our plane-wave PAW DFT code. Each is under its method's name: the screened hybrid HSE06; DD-r²SCAN, which is r²SCAN with a share of 1/ε∞ = 0.173 of unscreened exact exchange; the middle-range hybrid HISS; or plain r²SCAN, whose gap is too narrow. The cell has 216 sites, on r²SCAN's lattice, with a shifted 2×2×2 k-mesh and smooth cutoffs centred on 390 eV (HSE06, DD-r²SCAN, HISS and r²SCAN). Each charge's start came from a search of many sites, shapes and spins in r²SCAN and HSE06, on an earlier build, or from further HSE06 relaxations that bettered it. HSE06 relaxed those starts. To find two states that a downhill path joins, one charge's structure is then given the other charge and relaxed. Each method relaxed both states at those spins, and followed each along the line through the minima, with closed shells kept unpolarised. Lower electronic states were searched for at both minima's structures, and not at the other points. The points take a looser SCF tolerance than the default, which moved a test's energy by under 0.2 meV. Where the carrier leaves its orbital on the defect, the difference of the two curves is extended as a straight line. Levels have Kumagai and Oba's correction (Phys. Rev. B 89, 195205), and count from that method's own band edges. Cross-sections follow Alkauskas, Yan and Van de Walle (Phys. Rev. B 90, 075202), on each method's anharmonic curves. All take HSE06's electron–phonon coupling with the bands within 26 meV of the edge, uncorrected for the cell's charge, and a point charge's Sommerfeld factor at HSE06's harmonic mean mass. That analysis is by our own code. There is no spin–orbit coupling, dispersion term, vibrational entropy or narrowing of the gap by vibrations.", "lab_check": {"result": "This kind missed most of the marks that were set before it was compared with measurements. Only its levels passed. The figures are HSE06's, mostly for Si, Ge and GaN, and no gate oxide or silicon nitride was checked.", "levels": "Passed in HSE06 and DD-r²SCAN, and missed in the other two. 55 of 57 were found, and missed by 0.13 eV on average (10% of the gap), and by up to 0.67. DD-r²SCAN's missed by 0.13, HISS's by 0.18 and r²SCAN's by 0.28. Differences within a host missed by 0.14 eV, which is 90% of their mean size, though those over 0.2 eV had the right sign in 93% of pairs. The only three in oxides (Ga₂O₃ and ZnO) were all about 0.4 eV too shallow (34 to 71% of their depth). HSE06's gaps of GaN and AlN are 8% too narrow, and the other hybrids' 5 to 16% too wide. Oxides' gaps may be further off.", "relaxation_energies": "Missed. 20 were too large by 0.17 eV on average (53% of the measured mean), as an offset and not a factor, and the other hybrids' were larger still. In GaN about 0.07 eV of that comes from how the measured ones are defined. Changes within a host were good to 28%, and those over 0.1 eV had the right sign in 96% of pairs. Ten phonon energies were 37% too low, largely as they leave out the ions beyond the cell.", "light": "Missed. All 16 energies were too low, by 0.45 eV on average (17%; DD-r²SCAN's missed by 12% and HISS's by 11%) and by up to 1.3 in ZnO, though changes over 0.2 eV within a host all had the right sign. Ten widths in GaN were within 11% on average, but their order was unreliable.", "cross_sections": "Missed badly. 30 of 44 got a value. The 16 that release under three times their relaxation energy were off by a median factor of 10, and by up to 10⁵. The other 14 were off by a median factor of about 6,000, and by up to 10¹⁰ or more, nearly all too low, as were all 7 at attractive centres.", "barriers": "Missed. The cross-sections' own had a value for only 11, which missed by 0.02 eV on average, or as much as their size. Of the 16 classical barriers on the curves, 8 were under 0.1 eV, and the rest were 0.12 to 2.3 eV. So a high barrier or a small cross-section here doesn't show that the real capture is slow."}, "known_error": "A random sample, of 69 levels of 25 defects, was repeated in HSE06 in a cell about twice as large, at one k-point. In gaps over 2 eV the levels moved by 0.3% of the gap on average, the relaxation energies by 1.5% of their mean and the barriers by 5% of theirs. In narrower gaps those were 1.3%, 7% and 27%, the last mostly in a few cases. Cross-sections typically moved under twofold, but at worst by over 10⁵ (in Ge). By the later, fuller set of those repeats, about one in nine distances between the minima, and one in seven Huang–Rhys factors, moved by 10% or more. Searching 26 crossings in all coordinates changed their barriers by about 20% of their mean, and lowered 5 by over 0.1 eV. In a small cell, VASP's HSE06 repeated 172 sums of the two relaxation energies to 0.3% of their mean in the wider gaps, and to 0.5% in the narrower. In one more it ended in another electronic state, and was 55% higher. A barrier that rests on an extended curve is rough. Searching 61 defects again, with three times the random moves, found a lower state at 7 of their 183 stable charges (4%).", "definitions": "Q is the mass-weighted distance along the straight line from the higher charge's minimum (x = 0) to the lower's (x = 1). A charge's relaxation energy is its energy at the other's structure above its own minimum. Its phonon energy is from the cell's curvature along Q about that minimum, and its Huang–Rhys factor counts the phonons in its relaxation. A barrier on the curves is the least classical energy at which the two states meet, with the carrier at its band's edge. Tunnelling or a crossing off the line can make a real activation energy far lower, and a repulsive centre's field adds to it. Marcus's is (released − λ)²/4λ, for the mean relaxation energy λ, where the two are within twofold. A capture is inverted if it releases more than the final charge's relaxation energy. Light's energies are vertical ones, between the level and that band's edge. They're given where they lie in the gap and both charges keep the carrier on the defect, and don't show that it glows. A width is at half height, for a Gaussian. It takes one vibration along the line for all those in the cell, and so is narrower than they would give wherever soft and stiff ones both take part. A cross-section is for direct capture by many phonons alone, into one final structure, and is the coefficient over √(3kT/m), with the density-of-states mass. It leaves out capture through excited or hydrogen-like states, other vibrations, Auger capture and light, so a real one can be far larger. The carrier is taken to be in its band, though many oxides trap holes by themselves. A host's atom between the sites, with an empty site beside it, has sometimes just swung aside by about 1 Å, with its bonds whole. A small v is a vacancy.", "notes_with_values_in_HSE06_unless_they_name_another_method": ["Some of these results are doubtful; see the notes after them."], "band_gap_eV": {"HSE06": 5.29, "DD-r²SCAN": 5.59, "HISS": 6.02, "r²SCAN": 4.36}, "level_above_valence_band_eV": {"HSE06": 3.39, "DD-r²SCAN": 3.55, "HISS": 3.8, "r²SCAN": 2.91}, "distance_between_the_minima_u½Å": {"HSE06": 1.39, "DD-r²SCAN": 1.42, "HISS": 1.48, "r²SCAN": 1.33}, "longest_move_of_an_atom_Å": {"HSE06": 0.13, "DD-r²SCAN": 0.14, "HISS": 0.14, "r²SCAN": 0.13}, "states": [{"charge": -1, "net_spin_μB": 1, "structure_in_HSE06": "One Ge lies 0.30 Å from a 4-fold site of C, with 5 C at 1.84 to 1.96 Å. One C lies 0.87 Å from a 4-fold site of C, with 3 C at 1.30 to 1.38 Å. One C lies 0.87 Å from a 4-fold site of C, with 3 C at 1.30 to 1.38 Å. A 4-fold site of C is empty, 1.26 Å from the Ge, 1.42 Å from the C and 1.42 Å from the C. Of the host's other atoms, these have drawn apart: C–C from 1.54 to 2.39 Å and C–C from 1.54 to 2.39 Å.", "relaxation_energy_eV": {"HSE06": 0.42, "DD-r²SCAN": 0.46, "HISS": 0.52, "r²SCAN": 0.37}, "phonon_energy_meV": {"HSE06": 45, "DD-r²SCAN": 46, "HISS": 47, "r²SCAN": 44}, "Huang_Rhys_factor": {"HSE06": 9.3, "DD-r²SCAN": 10.0, "HISS": 11.0, "r²SCAN": 8.3}}, {"charge": -2, "net_spin_μB": 0, "structure_in_HSE06": "One Ge lies 0.40 Å from a 4-fold site of C, with 8 C at 1.90 to 2.46 Å. One C lies 0.88 Å from a 4-fold site of C, with 3 C at 1.29 to 1.38 Å. One C lies 0.88 Å from a 4-fold site of C, with 3 C at 1.29 to 1.38 Å. A 4-fold site of C is empty, 1.14 Å from the Ge, 1.47 Å from the C and 1.47 Å from the C. Of the host's other atoms, these have drawn apart: C–C from 1.54 to 2.38 Å and C–C from 1.54 to 2.38 Å.", "relaxation_energy_eV": {"HSE06": 0.44, "DD-r²SCAN": 0.47, "HISS": 0.5, "r²SCAN": 0.41}, "phonon_energy_meV": {"HSE06": 45, "DD-r²SCAN": 45, "HISS": 45, "r²SCAN": 45}, "Huang_Rhys_factor": {"HSE06": 9.8, "DD-r²SCAN": 10.0, "HISS": 11.0, "r²SCAN": 9.0}}], "electron_capture": {"reaction": "Ge_C–C_i(-1) + e⁻ → Ge_C–C_i(-2)", "centre": "repulsive", "energy_released_eV": {"HSE06": 1.91, "DD-r²SCAN": 2.04, "HISS": 2.22, "r²SCAN": 1.45}, "barrier_on_the_curves_eV": {"HSE06": "over 2.5", "DD-r²SCAN": "over 2.5", "HISS": "over 2.5"}, "Marcus's_barrier_eV": {"HSE06": 1.27, "DD-r²SCAN": 1.35, "HISS": 1.43, "r²SCAN": 0.73}, "emitted_light_eV": {"HSE06": 1.47, "DD-r²SCAN": 1.57, "HISS": 1.72, "r²SCAN": 1.04}, "its_width_at_0_K_eV": {"HSE06": 0.32, "DD-r²SCAN": 0.32, "HISS": 0.33, "r²SCAN": 0.31}, "absorbed_light_that_frees_the_carrier_eV": {"HSE06": 2.32, "DD-r²SCAN": 2.49, "HISS": 2.74, "r²SCAN": 1.81}, "doubts_on_the_cross_section": "In HSE06 the capture releases over three times its relaxation energy, where one vibration gives far too little, and other routes usually take over.", "direct_multiphonon_cross_section_at_300_K_cm²": {"HSE06": "under 1e-24", "DD-r²SCAN": "under 1e-24", "HISS": "under 1e-24", "r²SCAN": "under 1e-24"}, "in_HSE06": {"coupling_eV_per_u½Å": 0.035, "coupling_taken_at": "Ge_C–C_i(-2)", "Sommerfeld_factor_at_300_K": 0.00065}}, "hole_capture": {"reaction": "Ge_C–C_i(-2) + h⁺ → Ge_C–C_i(-1)", "centre": "attractive", "energy_released_eV": {"HSE06": 3.39, "DD-r²SCAN": 3.55, "HISS": 3.8, "r²SCAN": 2.91}, "barrier_rests_on_an_extended_curve_in": "DD-r²SCAN and HISS", "barrier_on_the_curves_eV": {"HSE06": "not found, as the level stops moving", "DD-r²SCAN": "over 2.5", "HISS": "over 2.5", "r²SCAN": "not found, as the level stops moving"}, "Marcus's_barrier_eV": {"HSE06": "over 2.5", "DD-r²SCAN": "over 2.5", "HISS": "over 2.5", "r²SCAN": "over 2.5"}, "emitted_light_eV": {"HSE06": 2.97, "DD-r²SCAN": 3.09, "HISS": 3.28, "r²SCAN": 2.54}, "its_width_at_0_K_eV": {"HSE06": 0.28, "DD-r²SCAN": 0.3, "HISS": 0.33, "r²SCAN": 0.25}, "absorbed_light_that_frees_the_carrier_eV": {"HSE06": 3.83, "DD-r²SCAN": 4.01, "HISS": 4.3, "r²SCAN": 3.32}, "doubts_on_the_cross_section": "An attractive centre often captures much faster through its hydrogen-like states.", "direct_multiphonon_cross_section_at_300_K_cm²": {"DD-r²SCAN": "under 1e-24", "HISS": "under 1e-24"}, "in_HSE06": {"coupling_eV_per_u½Å": 0.056, "coupling_taken_at": "Ge_C–C_i(-1)", "Sommerfeld_factor_at_300_K": 32.0}}, "agreement_between_methods": {"the_level_lies": {"in the gap's upper half": "HSE06, DD-r²SCAN, HISS and r²SCAN"}, "the_lower_barrier_on_the_curves_is": {"neither, within 0.05 eV or both too high": "DD-r²SCAN and HISS"}, "the_electron's_capture_is": {"inverted": "HSE06, DD-r²SCAN, HISS and r²SCAN"}, "the_hole's_capture_is": {"inverted": "HSE06, DD-r²SCAN, HISS and r²SCAN"}, "range_of_λ_among_the_hybrids_as_percent_of_its_mean": 17}, "atoms_in_HSE06": {"orbital_that_takes_the_carrier": "By Löwdin's projections at x = 0.5 and one k-point, which can make like atoms differ, it has 46% on C7 (mostly p), 7% on C1 (mostly p) and 7% on C2 (mostly p), and 5% on the half of the atoms that is furthest from the defect.", "bonds_and_near_distances_that_change_most_Å_from_-1_to_-2": ["C7–Ge1 2.508 → 2.261", "C8–Ge1 1.837 → 1.917", "C11–C7 1.536 → 1.588", "C14–C12 1.546 → 1.528", "C15–C13 1.546 → 1.528", "C10–Ge1 1.882 → 1.899"], "columns": "atom | place at x = 0, in Å from the defect's middle | move to x = 1, in Å | moments at x = 0 and 1, in μB", "nearest_atoms": ["C1 | -0.85 -0.73 -0.07 | 0.03 -0.08 -0.02 | 0.08 0.00", "C2 | 0.07 -0.73 0.85 | 0.02 -0.08 -0.03 | 0.08 0.00", "Ge1 | 0.77 1.05 -0.77 | -0.09 0.00 0.09 | 0.04 0.00", "C3 | 1.28 -0.22 0.63 | 0.00 -0.03 0.01 | 0.01 0.00", "C4 | -0.63 -0.22 -1.28 | -0.01 -0.03 0.00 | 0.01 0.00", "C5 | -0.22 -1.55 1.92 | 0.00 -0.02 0.00 | 0.01 0.00", "C6 | -1.92 -1.55 0.22 | 0.00 -0.02 0.00 | 0.01 0.00", "C7 | -0.99 1.37 0.99 | 0.09 0.03 -0.09 | 0.41 0.00", "C8 | 1.95 0.28 -1.95 | -0.03 0.02 0.03 | 0.01 0.00", "C9 | -0.09 2.29 -1.90 | 0.00 0.00 0.01 | 0.01 0.00", "C10 | 1.90 2.29 0.09 | -0.01 0.00 0.00 | 0.01 0.00", "C11 | -1.83 0.41 1.83 | 0.05 0.01 -0.05 | 0.02 0.00", "C12 | -1.78 2.18 -0.01 | 0.00 0.03 0.01 | 0.03 0.00", "C13 | 0.01 2.18 1.78 | -0.01 0.03 0.00 | 0.03 0.00", "C14 | -2.67 3.08 0.88 | 0.00 0.01 -0.01 | 0.03 0.00", "C15 | -0.88 3.08 2.67 | 0.01 0.01 0.00 | 0.03 0.00"]}, "curves_in_HSE06": {"columns": "x | Q in u½Å | the cell's energy in eV above its own minimum, of Ge_C–C_i(-1) | of Ge_C–C_i(-2). Brackets mark a point that the curve leaves out, as one charge's electrons are changing their state there or before it, and a dash one that wasn't obtained.", "points": ["-2.24 | -3.11 | 2.607 | 4.509", "-1.67 | -2.31 | 1.407 | 3.037", "-1.11 | -1.54 | 0.609 | 1.906", "-0.56 | -0.77 | 0.149 | 1.048", "0.00 | 0.00 | 0.000 | 0.441", "0.25 | 0.35 | 0.029 | 0.251", "0.50 | 0.69 | 0.112 | 0.113", "0.75 | 1.04 | 0.244 | 0.029", "1.00 | 1.39 | 0.418 | 0.000", "1.55 | 2.16 | (0.881) | 0.152", "2.09 | 2.90 | (1.361) | 0.629", "2.58 | 3.58 | – | 1.440", "3.05 | 4.23 | – | 2.653"]}, "host_crystal": {"primitive_cell_Å": ["0.0000 1.7799 -1.7799", "-1.7799 -1.7799 0.0000", "0.0000 1.7799 1.7799"], "supercell_matrix": [[-3, 0, 3], [-3, 0, -3], [-3, -6, -3]], "nearest_image_Å": 10.7, "means_over_directions_in_r²SCAN": {"optical_permittivity": 5.78, "static_permittivity": 5.78}, "masses_of_one_band_and_valley_in_HSE06": {"electron": {"density_of_states": 0.48, "harmonic_mean": 0.37}, "hole": {"density_of_states": 0.61, "harmonic_mean": 0.33}}}, "notes_on_the_results": {"notes_with_values_in_HSE06_unless_they_name_another_method": ["This Ge_C–C_i(-1) lies 0.79 eV above the lowest that was found at that charge, and so is metastable. The level between the two charges' lowest states is at 4.18 eV from the valence band's edge.", "In HSE06 and r²SCAN the level stops moving along the line before it reaches the valence band. An excited state, which an extended curve may follow, or other motions could still take it there, so this doesn't show that holes are captured slowly."]}, "run_times": ["HSE06 relaxation and search for lower electronic states in our DFT code, 4 runs (217 atoms): 23 to 25 s each on one H100.", "HSE06 in our DFT code: both charges' relaxations, the points of both curves, and the searches for lower electronic states (217 atoms): 155 s on one H100.", "HSE06 relaxation of the perfect supercell, and band edges in the primitive cell, in our DFT code (216 atoms): 9 s on one H200.", "HSE06 electron–phonon couplings with the band edges in our DFT code (217 atoms): 112 s on one H100.", "DD-r²SCAN in our DFT code: both charges' relaxations, the points of both curves, and the searches for lower electronic states (217 atoms): 202 s on one H100.", "DD-r²SCAN relaxation of the perfect supercell, and band edges in the primitive cell, in our DFT code (216 atoms): 15 s on one H200.", "HISS in our DFT code: both charges' relaxations, the points of both curves, and the searches for lower electronic states (217 atoms): 182 s on one H100.", "HISS relaxation of the perfect supercell, and band edges in the primitive cell, in our DFT code (216 atoms): 27 s on one H200.", "r²SCAN in our DFT code: both charges' relaxations, the points of both curves, and the searches for lower electronic states (217 atoms): 1,372 s on 32 vCPUs (AMD EPYC 9755).", "r²SCAN relaxation of the perfect supercell, and band edges in the primitive cell, in our DFT code (216 atoms): 27 s on 32 vCPUs (Intel Xeon)."]}